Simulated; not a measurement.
{"formula": "ZnTe", "space_group": "F-43m", "property": "a dopant's or impurity's charge states, levels and formation energy", "of": {"defect": "Li on Zn's site"}, "series": ["Guests on Zn's site in ZnTe (F-43m)", "Li on Zn's site in different crystals"], "results": {"r²SCAN+rVV10": {"method": {"name": "r²SCAN+rVV10 supercell at one k-point, searched from several starting structures in PBEsol, corrected for its size, and set against HSE06's band edges, with the energies of the states that are stable or nearly so from a larger supercell of 128 atoms", "program": "VASP 6.6.1 for the supercells and the alignment of the band edges, and our DFT code for the host's permittivities, gap in HSE06 and competing phases, with our own scripts for the search, the relaxations and the size correction", "known_error": "As it's run here, 23 levels of single acceptors were 0.20 eV from measured ones on average, or 48% of their mean depth, and mostly too deep. It gave no value for 1 more, which may be the harder ones. The tests of the method as it's run here weren't blind: the calculation, and our rules for which values count, were refined after results on those cases had been seen, though nothing was fitted to them. With earlier builds and no larger supercell, a blind test missed our pass mark on 15 acceptors, whose depths were 0.20 eV from measured ones on average (75% of the mean depth), and mostly too large. Formation energies were checked only for 8 interstitial 3d metals in Si, and were 0.43 eV (16%) from measured ones on average, and mostly too low.", "formation_energies": "They are VASP's, all raised by 0.01 eV, which is our DFT code's difference from it on single points at a charge of −1, each with its own elements. That is because VASP's PAW files here are lighter."}, "values": {"host_band_gap_in_HSE06_eV": 2.32, "stable_charges": [0, -1], "transition_levels": [{"charges": "0/-1", "rests_on": "a hydrogen-like model with r²SCAN's band mass", "above_valence_band_eV": 0.07, "below_conduction_band_eV": 2.25, "kind": "shallow acceptor"}], "formation_energy_with_fermi_level_at_valence_band_top_eV": {"0": 0.93, "-1": 1.0}, "formation_energy_with_fermi_level_in_mid_gap_eV": -0.16, "growth_for_these_energies": {"favours_the_defect": "most", "chemical_potentials_from_elements_at_0_K_eV": {"Li": -1.77, "Zn": -1.07}, "in_equilibrium_with": ["elemental Te", "solid Li₂Te from the Materials Project"]}}, "bader_charges": {"method": "Bader's partition of r²SCAN+rVV10's density in our DFT code, on VASP's structures and spins, in units of e. They are usually much smaller than formal charges.", "by_the_cell's_charge": {"−1": {"guest": 0.86, "atom_that_it_replaces": 0.6, "nearest_neighbours": [{"element": "Te", "count": 4, "mean_charge": -0.75, "in_the_perfect_crystal": -0.6}]}}}, "second_code": {"method": "Our DFT code repeated the stable states in r²SCAN+rVV10 as single points on VASP's structures and spins, with its own PAW files and its own energies of the elements. It then searched each for a lower electronic state, with the spin free and the atoms held. The structures, the band edges, any change in a larger supercell and any hydrogen-like estimate are taken from the first calculation, so those aren't checked.", "formation_energy_from_the_elements_in_mid_gap": {"VASP_eV": -0.87, "dft_eV": -0.86, "difference_as_percent": 1.7}, "search_by_charge": {"−1": "It found no state more than 0.05 eV lower."}}}, "HSE06": {"method": {"name": "HSE06 supercell at one k-point, with the atoms relaxed from where r²SCAN+rVV10 left them after a search in PBEsol, and corrected for its size, with r²SCAN+rVV10's changes of energy in a larger supercell of 128 atoms", "program": "Our DFT code, after the semilocal runs in VASP 6.6.1, with our own scripts for the search, the relaxations and the size correction", "known_error": "As it's run here, 22 levels of single acceptors were 0.12 eV from measured ones on average, or 29% of their mean depth. It gave no value for 2 more, which may be the harder ones. The tests of the method as it's run here weren't blind: the calculation, and our rules for which values count, were refined after results on those cases had been seen, though nothing was fitted to them."}, "values": {"host_band_gap_eV": 2.32, "stable_charges": [0, -1], "transition_levels": [{"charges": "0/-1", "rests_on": "a hydrogen-like model with r²SCAN's band mass", "above_valence_band_eV": 0.07, "below_conduction_band_eV": 2.25, "kind": "shallow acceptor"}]}}, "DD-RSH-CAM": {"method": {"name": "DD-RSH-CAM supercell at one k-point, with the atoms relaxed from where r²SCAN+rVV10 left them after a search in PBEsol, and corrected for its size, with r²SCAN+rVV10's changes of energy in a larger supercell of 128 atoms", "program": "Our DFT code, after the semilocal runs in VASP 6.6.1, with our own scripts for the search, the relaxations and the size correction", "known_error": "As it's run here, 20 levels of single acceptors were 0.53 eV from measured ones on average, or 122% of their mean depth, and mostly too deep. We count that as a miss. It gave no value for 4 more, which may be the harder ones. The tests of the method as it's run here weren't blind: the calculation, and our rules for which values count, were refined after results on those cases had been seen, though nothing was fitted to them."}, "values": {"host_band_gap_eV": 2.81, "stable_charges": [0, -1], "transition_levels": [{"charges": "0/-1", "rests_on": "a hydrogen-like model with r²SCAN's band mass", "above_valence_band_eV": 0.07, "below_conduction_band_eV": 2.73, "kind": "shallow acceptor"}]}}}, "agreement": "The functionals r²SCAN+rVV10, HSE06 and DD-RSH-CAM agree that this defect can turn negative (an acceptor level), and that it is stable at a charge of 0 and −1. A level counts here however deep it is, and needn't dope the crystal. The one level that can be compared is (0/−1): r²SCAN+rVV10, HSE06 and DD-RSH-CAM make it shallow by the same hydrogen-like model, and differ by 1% of the gap. These results aren't independent: the hybrids start from r²SCAN+rVV10's structures and spins, or from each other's, and try no other charge, and r²SCAN+rVV10 takes HSE06's band edges.", "formation_energy_from_the_elements_in_mid_gap": {"about": "The guest comes from its element at 0 K, and any atom that it replaces returns to its own, so no compound limits their chemical potentials. The Fermi level is in the middle of HSE06's gap, and each method has its own lowest charge there. The elements have r²SCAN's structures and magnetic orders in each method, but for weak moments and moves worth under 0.05 eV, and any change that r²SCAN found in a larger supercell is added in each. Unless it's noted otherwise, the r²SCAN and rev-vdW-DF2 values are VASP's, shifted by our DFT code's difference from it on single points in r²SCAN. The HSE06 value comes from the same code and supercells as its levels, with no dispersion forces. The rev-vdW-DF2 value comes from single points in VASP on r²SCAN's structures and spins, at each charge within 0.5 eV of the lowest in r²SCAN. HSE06's and rev-vdW-DF2's formation energies haven't been checked against measurements.", "r²SCAN+rVV10": {"program": "VASP, shifted towards our DFT code", "charge": -1, "energy_eV": -0.86}, "HSE06": {"program": "our DFT code", "charge": -1, "energy_eV": -0.69, "by_charge_with_fermi_level_at_valence_band_top_eV": {"−1": 0.47}}, "rev-vdW-DF2": {"program": "VASP, shifted towards our DFT code", "charge": -1, "energy_eV": -0.85}, "agreement": {"on_the_sign": "they agree", "spread_eV": 0.17, "spread_as_percent_of_the_mean_size": 21}}, "explaining_quantities": {"about": "These are for the first supercell, and the charges that came out stable, except those whose energy is only an estimate. Each functional relaxes from the last one's structure, and stops once it's predicted to gain under 8 meV more (16 in r²SCAN, after its first step), so distances may be a few hundredths of an Å off its own minimum, or still the last one's. One k-point can split bonds that should be equal, by as much as 6% for a soft centre in a narrow gap, and so a splitting of that size doesn't show a real distortion. A guest's move off its site may be false too. Orbitals are Kohn–Sham ones at the supercell's one k-point, which misses the band edges, and count from that functional's own valence-band top with no correction for the cell's charge, so they aren't transition levels. The nearest atoms needn't all be bonded.", "host_band_edges_on_r²SCAN+rVV10's_structure_with_the_mean_potentials_aligned": {"r²SCAN+rVV10": {"valence_band_top_eV": 0.0, "conduction_band_bottom_eV": 1.84}, "HSE06": {"valence_band_top_eV": -0.28, "conduction_band_bottom_eV": 2.05}}, "host_static_permittivity_in_r²SCAN_principal_values": [10.3, 10.3, 10.3], "r²SCAN+rVV10": {"moments_and_shares": "within VASP's atomic spheres", "nearest_atoms_of_the_replaced_atom_Å": {"Te": [2.63, 2.63, 2.64, 2.64]}, "by_charge": {"-1": {"no_atom_moved_in_this_functional": true, "nearest_atoms_Å": {"Te": [2.63, 2.64, 2.64, 2.64]}, "guest_off_its_site_Å": 0.06, "largest_move_of_a_host_atom_Å": 0.06, "the_cell's_moment_μB": 0, "highest_filled_orbital": {"eV": -0.01, "percent_on_the_guest": 0}, "lowest_empty_orbital": {"eV": 2.61, "percent_on_the_guest": 0}}}}, "HSE06": {"moments_and_shares": "Hirshfeld's and Voronoi's, in our DFT code", "nearest_atoms_of_the_replaced_atom_Å": {"Te": [2.63, 2.63, 2.64, 2.64]}, "by_charge": {"-1": {"nearest_atoms_Å": {"Te": [2.61, 2.61, 2.62, 2.62]}, "guest_off_its_site_Å": 0.07, "largest_move_of_a_host_atom_Å": 0.06, "the_cell's_moment_μB": 0, "highest_filled_orbital": {"eV": -0.05, "percent_on_the_guest": 1}, "lowest_empty_orbital": {"eV": 3.15, "percent_on_the_guest": 0}}}}, "DD-RSH-CAM": {"moments_and_shares": "Hirshfeld's and Voronoi's, in our DFT code", "nearest_atoms_of_the_replaced_atom_Å": {"Te": [2.63, 2.63, 2.64, 2.64]}, "by_charge": {"-1": {"nearest_atoms_Å": {"Te": [2.59, 2.59, 2.6, 2.6]}, "guest_off_its_site_Å": 0.07, "largest_move_of_a_host_atom_Å": 0.08, "the_cell's_moment_μB": 0, "highest_filled_orbital": {"eV": -0.04, "percent_on_the_guest": 1}, "lowest_empty_orbital": {"eV": 3.55, "percent_on_the_guest": 0}}}}}, "structure": {"host": {"relaxed_in": "r²SCAN+rVV10", "relaxed_by": "our DFT code", "cell": {"a": 6.081}, "sites": [["Zn", "4a", 0, 0, 0], ["Te", "4c", 0.25, 0.25, 0.25]], "starting_structure": "a measured one from the Crystallography Open Database"}, "defect_in_r²SCAN+rVV10": {"supercell_vectors_Å": [[9.122, 0.0, -9.122], [0.0, 9.122, -9.122], [9.122, 9.122, 0.0]], "the_16_nearest_atoms_from_the_guest_by_charge_Å": {"-1": [["Te", 1.55, -1.47, -1.53], ["Te", -1.54, -1.47, 1.55], ["Te", 1.5, 1.57, 1.5], ["Te", -1.5, 1.57, -1.5], ["Zn", -3.03, -2.97, 0.05], ["Zn", 0.05, -2.97, -3.03], ["Zn", 3.04, -2.97, -0.02], ["Zn", -0.03, -2.97, 3.05], ["Zn", -3.01, 0.1, -3.01], ["Zn", 3.02, 0.11, 3.03], ["Zn", 3.05, 0.03, -3.03], ["Zn", -3.03, 0.03, 3.04], ["Zn", -0.03, 3.09, -3.01], ["Zn", 0.03, 3.08, 3.02], ["Zn", -3.02, 3.09, -0.03], ["Zn", 3.02, 3.09, 0.04]]}}}, "notes": {"on all the methods": ["Charges from +1 to −1 were calculated, in a supercell of 54 atoms whose images lie 12.9 Å apart. There, at one mean-value k-point, away from Γ, VASP relaxed twelve defect structures with PBEsol, and then, with r²SCAN+rVV10, the best at each charge that the defect held. A relaxation stops, often at its first step in the second functional, once it is predicted to gain under 4 meV more in the first or 8 meV in the second (16 after its first step), and that gain is counted. One that runs out of steps may have up to 50 meV left. The size correction (after Kumagai and Oba) uses a static permittivity of 10.3. Of the structures in PBEsol, 4 began from random distortions, at a charge of −1. Where PBEsol left other forms near the best there, the lowest few were relaxed in r²SCAN+rVV10 too. That stage found no clearly lower state that is counted.", "Only the nearest neighbours are listed, so longer bonds may be left out.", "Every value leaves out spin–orbit coupling, which in r²SCAN+rVV10 narrows the host's gap by 0.27 eV (15%).", "The host was relaxed with its symmetry kept. On a coarser k-mesh that both codes took, VASP's gap with the supercell's PAW files differs from our DFT code's in HSE06 by −0.140 eV (−6.0%), and in DD-RSH-CAM by −0.109 eV (−3.9%). The conduction-band bottom is set by our DFT code's gap, so depths below it from VASP's cells would change by as much against VASP's own.", "DD-RSH-CAM's share of exact exchange comes from the electronic permittivity in r²SCAN, and wasn't made self-consistent. Fitted to the screening in the random-phase approximation on r²SCAN's bands, its inverse range is 1.19 Å⁻¹.", "The search can still miss a lower structure. In 91 settled defects of a random sample, twelve further random starting structures at each charge that they held lowered the least energy at some Fermi level by over 0.1 eV in 11, in r²SCAN's first supercell. The median of those falls was 0.4 eV (17% of the gap), and the largest 1.9 eV. Counting unstable charges too, 27 of 424 states fell by over 0.1 eV. This record's values include no such further random structures.", "To scale any error here, 0.1 eV is 4.3% of this crystal's gap in HSE06. The tests and other runs of ours that the methods' notes cite mostly used earlier builds of the programs."], "on r²SCAN+rVV10": ["Aligned by the mean electrostatic potential, HSE06's valence-band top lies 0.28 eV below r²SCAN+rVV10's, and its conduction-band bottom 0.21 eV above r²SCAN+rVV10's, whose gap is 1.84 eV with the supercell's settings. Unless it is said below, a deep level stays put while those edges move, so its depth changes by that edge's shift.", "With r²SCAN+rVV10, VASP also relaxed the states that are stable or nearly so in a larger supercell, of 128 atoms whose images lie 17.2 Å apart, and corrected them likewise. That changed their energies by −0.01 eV at −1. The results include those changes, while the structures are the first cell's. Any other charge takes the change of the nearest one that was repeated. Counting from the valence-band top, the first cell alone gave (0/−1) shallow, about 0.075 eV from the valence-band top by a hydrogen-like model.", "The level (0/−1) is shallow: no deeper state of its hole was found by a search that began in PBEsol, and a hydrogen-like model with a calculated band mass of 0.59 free-electron masses binds it by roughly 0.075 eV.", "At a charge of −1, it has 4 Te at 2.64 Å, where Zn had 4 Te at 2.63 Å.", "With the Fermi level less than 1.32 eV below the conduction-band bottom its energy is below zero, so it would form until it had pushed the Fermi level back.", "The chemical potentials rest on energies at 0 K in r²SCAN+rVV10, by our DFT code, of the elements, the host and any competing phases, each relaxed within its symmetry and searched for lower magnetic states in small cells. Those phases were picked from lists of known and predicted crystals by earlier calculations and learned potentials' estimates, so one may have been missed. Unmeasured cells that seem to be only the host with a little of the guest weren't counted."], "on HSE06": ["Our DFT code then relaxed the perfect cell and two of the defect's structures in HSE06, on the same lattice but without dispersion forces. The perfect cell's atoms hardly moved. The valence-band top is the perfect cell's highest level, moved by HSE06's step from its k-point to the true top, and the gap of 2.3 eV is HSE06's by our DFT code.", "At each structure's end our DFT code searched for a lower electronic state, with the net spin free. The atoms were held in that search, so it can miss a state that is lower only once they have moved. For the states that count it found none more than 0.03 eV lower.", "With r²SCAN+rVV10, VASP also relaxed the states that are stable or nearly so in a larger supercell, of 128 atoms whose images lie 17.2 Å apart, and corrected them likewise. That changed their energies by −0.01 eV at −1. HSE06 wasn't run in that cell, and its energies at those charges are given the same changes. Any other charge takes the change of the nearest one that was repeated.", "As the Fermi level rises through the gap, the defect's charge goes from 0 to −1. (0/−1) is shallow: no deeper state of its hole was found, and a hydrogen-like model with a calculated band mass of 0.59 free-electron masses binds it by roughly 0.075 eV. No positive state was found to be stable in the gap.", "Counting from the valence-band top, the study from r²SCAN+rVV10's energies, in the same gap, has (0/−1) shallow, about 0.075 eV from the valence-band top by a hydrogen-like model.", "At a charge of −1, it has 4 Te at 2.62 Å, where Zn had 4 Te at 2.63 Å.", "In HSE06 some of the charge is in a band at a charge of 0, so that state is left out.", "The defect's own relaxation in HSE06 gained 0.00 eV at −1.", "These further numbers aren't settled. A state at a charge of 0 isn't counted, since some of the charge is in a band. If it is counted, then by HSE06's own states, at 0 and −1, (0/−1) lies 0.16 eV above the valence-band top. The energy of so spread a hole depends on the cell. At its one k-point, the perfect crystal's highest filled level lies 0.12 eV below the valence-band top, and the hole gains up to 0.09 eV by exchange with itself.", "A shallow level's depth isn't the hybrid's own, since the model takes the mass and permittivity that the study in r²SCAN used."], "on DD-RSH-CAM": ["Our DFT code then relaxed the perfect cell and two of the defect's structures in DD-RSH-CAM, on the same lattice but without dispersion forces. The perfect cell's atoms hardly moved. The valence-band top is the perfect cell's highest level, moved by DD-RSH-CAM's step from its k-point to the true top, and the gap of 2.8 eV is DD-RSH-CAM's by our DFT code. DD-RSH-CAM's share of exact exchange falls from 100% at short range to 13% at long range, which is the inverse of the crystal's electronic permittivity, and is half way between at 0.4 Å.", "At each structure's end our DFT code searched for a lower electronic state, with the net spin free. The atoms were held in that search, so it can miss a state that is lower only once they have moved. For the states that count it found none more than 0.03 eV lower.", "With r²SCAN+rVV10, VASP also relaxed the states that are stable or nearly so in a larger supercell, of 128 atoms whose images lie 17.2 Å apart, and corrected them likewise. That changed their energies by −0.01 eV at −1. DD-RSH-CAM wasn't run in that cell, and its energies at those charges are given the same changes. Any other charge takes the change of the nearest one that was repeated.", "As the Fermi level rises through the gap, the defect's charge goes from 0 to −1. (0/−1) is shallow: no deeper state of its hole was found, and a hydrogen-like model with a calculated band mass of 0.59 free-electron masses binds it by roughly 0.075 eV. No positive state was found to be stable in the gap.", "Counting from the valence-band top, the study from r²SCAN+rVV10's energies, in HSE06's gap of 2.3 eV, has (0/−1) shallow, about 0.075 eV from the valence-band top by a hydrogen-like model.", "At a charge of −1, it has 4 Te at 2.59 Å, where Zn had 4 Te at 2.63 Å.", "In DD-RSH-CAM some of the charge is in a band at a charge of 0, so that state is left out.", "The defect's own relaxation in DD-RSH-CAM gained 0.02 eV at −1.", "These further numbers aren't settled. A state at a charge of 0 isn't counted, since some of the charge is in a band. If it is counted, then by DD-RSH-CAM's own states, at 0 and −1, (0/−1) lies 0.29 eV above the valence-band top. The energy of so spread a hole depends on the cell. At its one k-point, the perfect crystal's highest filled level lies 0.11 eV below the valence-band top, and the hole gains up to 0.20 eV by exchange with itself.", "A shallow level's depth isn't the hybrid's own, since the model takes the mass and permittivity that the study in r²SCAN used."]}, "run_times": ["HSE06 single point, with a search for lower states, in our DFT code (54 atoms): 163 s on 8 vCPUs (AMD EPYC).", "HSE06 relaxation, with a search for lower states, in our DFT code, 3 runs (54 atoms): 11 to 18 s each on one H100.", "HSE06 band edges of the host in our DFT code (2 atoms): 6 s on 16 vCPUs (AMD EPYC).", "DD-RSH-CAM single point, with a search for lower states, in our DFT code (54 atoms): 218 s on 8 vCPUs (AMD EPYC).", "DD-RSH-CAM relaxation, with a search for lower states, in our DFT code, 2 runs (54 atoms): 18 to 34 s each on one H100.", "DD-RSH-CAM band edges of the host in our DFT code (2 atoms): 7 s on 16 vCPUs (AMD EPYC).", "DD-RSH-CAM relaxation, with a search for lower states, in our DFT code (54 atoms): 21 s on one H200.", "HSE06 single point of a reference in our DFT code, 2 runs (1 to 2 atoms): 7 to 15 s each on 8 vCPUs (AMD EPYC).", "r²SCAN+rVV10 single point, with a search for lower states, in our DFT code, 2 runs (54 atoms): 34 to 35 s each on 8 vCPUs (AMD EPYC).", "r²SCAN+rVV10 single point of a reference in our DFT code, 2 runs (1 to 2 atoms): 2 to 6 s each on 8 vCPUs (AMD EPYC)."]}